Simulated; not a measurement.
{"formula": "MnFeCoSi", "space_group": "F-43m", "property": "Bader charges", "method": {"name": "r²SCAN, with Bader's analysis of the density", "program": "our DFT code", "known_error": "In our tests on over 100 crystals, our DFT code's and VASP's mean charges of an element differed by 0.01 e in the median, and by about 0.3 e at most, in perchlorates, where our DFT code's match a calculation with all the electrons."}, "notes": ["A Bader charge is not an oxidation state: in a salt it's usually smaller, and in an alloy it also counts how the atoms share the space.", "Our own script averages the atoms' charges, and gives any maximum of the density on a bond between two like atoms of a non-metal or metalloid to those atoms.", "Electrons between the atoms, as in an electride, count as an atom's unless the density has a maximum there.", "The remaining notes are on the crystal's structure and ground state.", "r²SCAN puts the magnetic metals Cr, Fe and Co too low in energy beside many of their compounds, so one that has been made can seem unstable, most of all where that element is among its competing phases.", "r²SCAN can give a metal moments that are too large, or that the real one lacks, and can choose the wrong order."], "values": {"mean_charges_e": {"Mn": 0.58, "Fe": -0.28, "Co": -0.37, "Si": 0.07}, "mean_basin_volumes_Å3": {"Mn": 9.4, "Fe": 11.0, "Co": 11.0, "Si": 11.6}}, "structure": {"cell": {"a": 5.563}, "sites": [["Mn", "4a", 0, 0, 0], ["Fe", "4c", 0.25, 0.25, 0.25], ["Co", "4d", 0.75, 0.75, 0.75], ["Si", "4b", 0.5, 0.5, 0.5]], "relaxed_in": "r²SCAN", "starting_structure": "a calculated one from the Materials Cloud three-dimensional crystals database, as copied in the data set Massive Atomic Diversity"}, "ground_state": {"method": "r²SCAN", "program": "our DFT code", "energy_above_hull_meV_per_atom": 71, "magnetic_order": "ferromagnetic"}, "run_times": {"this_property": ["Our DFT code, r²SCAN single point with Bader charges (4 atoms, 18×18×18 k-mesh, spin-polarised): 28 s on 4 vCPUs (AMD EPYC)."]}}